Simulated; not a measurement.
{"formula": "Cs4IO5", "space_group": "I4", "property": "effective masses", "method": {"name": "r²SCAN+rVV10 without spin–orbit coupling or phonons, as the bare bands' conductivity masses, averaged over each edge's carriers at 300 K", "program": "The DFT code and BoltzTraP2 26.3.1", "known_error": "We have no test on magnets or on bands as narrow as its holes', whose masses depend strongly on the functional, and whose real carriers often hop as small polarons."}, "notes": ["A carrier's mass is the harmonic mean over directions.", "The distance to the next band is the least at one k-point, among the states within 0.1 eV of the edge.", "A density-of-states mass is that of one band with both spins which would hold as many carriers.", "The moments are held in their order, which a real crystal may have lost at 300 K. Another order, even of nearly the same energy, can halve or double a heavy mass.", "Coordinates of k are in the reciprocal axes of the conventional cell.", "The remaining notes are on the crystal's structure and ground state.", "r²SCAN+rVV10 can choose the wrong magnetic order, or give one to a crystal that really has none."], "caution": "Some of these results are doubtful; see the notes after them.", "values": {"electron_mass_mₑ": 1.2, "electron_masses_by_direction_mₑ": {"in the ab plane": 1.1, "along c": 1.4}, "electron_density_of_states_mass_mₑ": 0.67, "effective_density_of_conduction_states_at_300_K_per_cm3": 1.4e+19, "conduction_bottom_at": "Γ", "distance_to_the_next_conduction_band_of_its_spin_eV": 3.03, "distance_to_the_conduction_bottom_of_the_other_spin_eV": 2.16, "hole_mass_mₑ": 9.8, "hole_masses_by_direction_mₑ": {"in the ab plane": 8.0, "along c": 18}, "hole_density_of_states_mass_mₑ": 8.8, "effective_density_of_valence_states_at_300_K_per_cm3": 6.5e+20, "valence_top_at": "zone-boundary point k = (0.5, 0.5, 0.5)", "distance_to_the_next_valence_band_of_its_spin_eV": 0.95, "distance_to_the_valence_top_of_the_other_spin_eV": 0.89}, "structure": {"cell": {"a": 8.748, "c": 5.988}, "sites": [["Cs", "8c", 0.0892, 0.2996, 0], ["I", "2a", 0, 0, 0.4877], ["O", "2a", 0, 0, 0.1804], ["O", "8c", 0.0748, 0.2101, 0.5066]], "relaxed_in": "r²SCAN+rVV10", "starting_structure": "a calculated one from the Alexandria database"}, "ground_state": {"method": "r²SCAN+rVV10", "program": "dft", "energy_above_hull_meV_per_atom": 67, "magnetic_order": "ferromagnetic", "kind_of_order_is_decided_in_this_method": false}, "notes_on_the_results": {"notes": ["The gap of these bands, 0.77 eV, is well under HSE06's, 1.57, so their edges may be other states than the real ones, or have other shapes.", "The remaining notes are on the crystal's structure and ground state.", "The magnetic order is undecided, since the lowest states are too close to rank with confidence.", "The gap depends on the order: in r²SCAN+rVV10 and on the same k-points, another state, with opposed spins and no net moment, has a gap that is 0.22 eV wider.", "Where a spin is spread over several atoms, as here, the gap in r²SCAN+rVV10 was typically about half of HSE06's in our tests."]}, "run_times": {"this_property": ["r²SCAN+rVV10 single point with band energies, 6 runs (10 atoms, 256 k-points, spin-polarised): from 15 s (bands at 1 k-point) to 66 s (bands at 320 k-points) on 16 vCPUs (Intel Xeon), summing to 3.8 min.", "BoltzTraP2, band interpolation and Boltzmann transport (10 atoms, 2 bands, 320 irreducible k-points): 4 s on 4 vCPUs (AMD EPYC).", "Together these used 61 vCPU-minutes."]}}